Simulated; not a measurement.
{"film": "Ni", "face": "Ni(111)", "precursor": "Ni(CH2CHCH2)2", "co_reactants": ["CH3CH(CH3)OH"], "about": "A calculated cycle of thermal atomic layer deposition (ALD), in growth on one face of the film itself, so it says nothing of nucleation on another material. Its values are calculated, and use a measurement only where they say so. The precursor and the process may never have been tried, and volatility wasn't calculated. * marks an adsorbed species, (g) a gas and (s) a solid. Formulas show which atoms are joined, and no multiple bonds.", "caveat": "In rev-vdW-DF2's tests of this slab with Cl, CO and an adatom, a finer k-mesh than the energies' moved an energy of adsorption by up to 0.01 eV (0.8%), a wider cell (where the site was the same) by 0.007 eV (0.4%), and more held layers by 0.01 eV (0.6%), where the percentages are of those energies' mean size. r²SCAN+rVV10 makes the clean slab a stronger magnet than rev-vdW-DF2 does (0.81 μB an atom against 0.65), and can stand apart on it: counted from CH₄ and H₂, it puts a C atom 0.48 eV higher, against at most 0.13 on the pure metals without spin.", "series": ["Thermal ALD on Ni(111) with CH3CH(CH3)OH, in which the metal's precursor changes", "Thermal ALD on Ni(111) from Ni(CH2CHCH2)2, in which the co-reactant changes", "Thermal ALD from Ni(CH2CHCH2)2 and CH3CH(CH3)OH, in which the film or its face changes"], "conditions": "Ni(CH2CHCH2)2 at 10 Pa for 2 s, then CH3CH(CH3)OH at 100 Pa for 10 s, each followed by 5 s in vacuum.", "method": {"slab": "The slab was cut from the crystal at rev-vdW-DF2's lattice (a = 3.497 Å), and is 6.1 Å thick, with its lowest 50% of atoms held. It's a magnet in rev-vdW-DF2, with up to 0.7 μB on an atom, and the learned potentials that proposed its structures take no spin.", "dft": "Plane-wave PAW DFT in our DFT code. Each adsorbed fragment and each step was calculated alone on a slab about 11 to 14 Å wide. Learned potentials proposed poses and paths, and rev-vdW-DF2 gave the structures and the adsorbates' harmonic vibrations. r²SCAN+rVV10, optB88-vdW and RPBE are single points on those. optB88-vdW is close kin to rev-vdW-DF2, so their agreement shows little. RPBE has no dispersion, and can leave a molecule unbound on those structures, which acts as a false barrier to its landing, so its kinetics means little for bulky precursors.", "network": "The steps were listed by rule: the loss of each ligand, the scissions of small fragments, chosen transfers of H and of ligands, and the ways to volatile products. A step outside that list may be faster. A metal complex or silane that any of our cycles doses is taken only in the pose in which it lands, even where a step makes it on the face. Some have a form that is lower by 0.2 to about 2 eV, so such a step can be far too slow. A larger ligand breaks down only by the one or two routes that a rough search with the learned potential PET-MAD found easiest, and takes H in one order. That choice matters: for one Ru precursor, adding other cycles' carbon fragments cut the growth 7 to 600 times, and the precursor's own deposition thousands of times.", "rates": "Harmonic transition-state theory, on the adsorbates' own modes less a saddle's lowest, with those under 50 cm⁻¹ raised to that, and ideal gases with their full entropy. There's no tunnelling, and equivalent paths count once. Diffusion and a molecule's landing in its adsorbed state are assumed to have no barrier. An atom joins or leaves a solid, with no barrier, as a bare adatom. On a flat face a lone one usually lies well above the solid, so the last ligand may leave more easily at a real step or island. A metal atom can also do so with one of the face's O, as at a kink, and in a further run with one halogen. Either can give etching, which may or may not be real. Where DFT's layers of a compound film's own elements, or of Al or Zn, gather into islands, atoms also pass straight between those and the solids, which can speed etching as well as growth, though a step's values are a lone adatom's. Other atoms first have to leave theirs.", "simulation": "Our own mean-field rate equations, with 15 sites a nm² and nothing fitted to measurements, ran from the clean face for up to 100 cycles. Residues can go on building up for thousands, so even a growth that isn't marked as still changing may later fall, or stop. By-products never return, one with a metal, Si or B but no C or H leaves no faster than its vapour pressure in that functional allows (where it isn't also a reactant, and the calculated solids and 100 Pa of O2 can make it up; RPBE's is often many powers of ten above the others', and can give false etching), and the face keeps its structure. In a cycle, residues stay on top and block the face, and a solid that their chemical potentials favour is only noted. The precursor was also run by itself, on the steps that all its cycles on this face share, and once more with its metal's carbides, nitrides, oxides and phosphides free to grow and one atomic layer of the film within reach. Any carbon of its own can also become graphite, with no barrier, in a third such run, and in no other. In those three its own O, and its N except on a nitride, are crowded as its other fragments are. No other solid has a surface of its own, so the model can miss the growth of an oxide that ends a real window. The cycles ended sooner only where they repeated exactly, or were very slow to integrate. Any others are marked as still changing if their deposit varied by over 5% plus 0.005 atoms a nm² in the last 30, unless they swing. A swing's mean can depend on the time steps. Bare foreign adatoms that are under 1e-20 a site name no solid, unless the face also holds islands of them, or bare carbon chains.", "crowding": "A fragment's binding weakens as in DFT's layers of it, or of one with the same two or more atoms other than H, and steeply beyond the densest, which a small cell can make too sharp for a large ligand. Any other, and NH3, is raised by the layer's spreading pressure times its van der Waals footprint, and if it's volatile by at most its binding. Any attraction in DFT's layers is left out, unless single atoms gather into islands. A gas with a calculated vapour pressure counts as volatile above 1e-4 Pa, a sharp switch that can itself start or stop the growth. Only this cycle's own layers lend their curves, so another cycle on this face may crowd the same fragment differently. A molecule that may lie on top of the layer takes almost no room, so one that evaporates slowly can pile up past a layer. A metal complex's saddle is raised as its reactants are, and any other by the mean of its two sides. There are no hydrogen bonds between unlike species, so NH3 and H2O are hindered too much. In 5678 of our rev-vdW-DF2 calculations of a fragment or a saddle in a layer of another, made after this rule was chosen, the mean rise was 0.52 eV, and 0.80 eV by this rule, whose mean error was 0.50 eV (77% of the rises' mean size). 40% of those layers were of O, CO, Cl or F, and 75% on pure metals. A full layer can jam, since a step's products need their whole size in it, which can give a false lack of growth. Growth can be very sensitive to those sizes: making one residue 7% smaller cut one cycle's a hundredfold, and giving fragments that differ only in H their own sizes, in place of one, moved some onsets by over 200 K, in several functionals alike. The model also assumes that H crowds only H, that bare metal atoms crowd only each other, that a co-reactant's own O, N, halogen, Si, B, Al or Zn species crowd only each other (but for O beside a halide or oxide precursor), and that all the rest crowd each other. In DFT's layers those groups do crowd each other. The assumption stands in for a real layer's defects and for reactions on top of it, so the groups' amounts can add up to more than a real face holds. One further run has a single group. Where a layer was calculated in two cells, and its lone fragment binds more strongly in the wider one than in the narrower, that gain is left out, as is any smaller repulsion."}, "checks_against_measurements": ["This model missed our pass mark against published processes (70% of each outcome right, and temperatures within 50 K, better than guessing their median and 75% in order). So did an earlier version, whose cases guided its changes. It ran at its own doses, on flat faces, and is fitted to no case, but wasn't built blind to any. Growth counted, self-limited or not, at any temperature that the paper tried, unless one foreign solid stayed favoured. The figures are rev-vdW-DF2's. Its new cases are too few for a pass. Of 6 processes that grew the metal, it grew it in 3, but all of those are just old cases with one more dose. In 6 that grew an oxide or a nitride, it grew no metal, but nothing else either. For 7 precursors, its temperatures of decomposition were a mean 219 K from the published ones (42% of the absolute temperature; +162 K with its sign), or 120 K (23%; +40 K) if their carbon can become graphite, against 85 K for guessing their median. Many of the published ones are only upper bounds, and one is disputed. On the old cases, which are no test of the changes, it grew the metal in 19 of the 24 that did (RPBE in 4, and rev-vdW-DF2 in 2 if every adsorbate crowds every other), and wrongly in 3 of the 11 that didn't. It was off by 78 K (16%; +58 K) in 18 lowest reported temperatures of growth, against 47 K for guessing, and by 267 K (50%; +255 K) in 8 of decomposition, or 126 K (24%; +37 K) with graphite, against 86 K. Temperatures outside 50 to 650 °C count as those ends, and without graphite 9 of the 15 precursors didn't decompose below 650 °C. Most of the processes that grew the metal burn the ligands of Ru, Rh or Ir, and none confirms the model's growth from a chloride, or of a silicide or an aluminide.", "The model also missed our pass mark on published processes for Co, Cu, Ni, Pt, W and four nitrides, with no silicide or aluminide among them. They were listed beforehand, but the model was then changed after runs on closely related cycles, and a few weren't calculated. In rev-vdW-DF2 it grew the metal in 13 of 15 that did (7 if every adsorbate crowds every other, and 4 in RPBE), though two of those were only a Cu precursor's own decomposition. The count stayed at 13 until more of nitrogen's steps were added, which made it 14, but that came after these results had been seen, so the gain is no test. It grew the metal in just 2 of 12 more that had been set aside as poorer tests. It grew a conducting nitride in 2 of 10 that did, and only from 450 °C. Of 28 that gave an oxide, another nitride or nothing, it wrongly grew the conductor in 11 (4 with that crowding), and nothing in 14. With O₂ or O₃ as the only co-reactant, all 12 processes of Co, Cu, Ni and W really gave oxides, but it gave the metal in 7. It was off by a mean 122 K (23% of the absolute temperature; +89 K with its sign) in 11 lowest reported temperatures of growth, most of all on the nitrides, against 79 K for guessing their median. In 11 temperatures of decomposition, many only bounds and none on Cu or Ni, it was off by 264 K (51%; +264 K), or 135 K (26%; +84 K) with graphite, against 66 K. Those figures count as 650 °C the 2 that didn't grow below that, and the 7 that didn't decompose (1 with graphite).", "Against the tabulated enthalpies of 26 whole reactions of 12 precursors (halides, carbonyls and RuO₄), for each molecule of precursor, the mean absolute error was 1.57 eV (47% of the mean size) in rev-vdW-DF2, 1.59 (47%) in r²SCAN+rVV10, 1.94 (57%) in optB88-vdW and 1.76 (52%) in RPBE. Every one was too far uphill in every method, so the methods' spread doesn't show this error. VASP repeated three of them in all but RPBE, and was a further 0.05 to 0.36 eV uphill (2% to 13% of the error). In rev-vdW-DF2, 93 differences between them of over 0.3 eV (5.1 on average) were 15% off, and 95% had the right sign. So rev-vdW-DF2 missed our pass mark (0.5 eV and 15%). For 3 that burn two precursors' ligands, the mean absolute error was 5.53 eV (8.9% of the mean size) in rev-vdW-DF2, 4.46 (7.1%) in r²SCAN+rVV10, 5.67 (9.1%) in optB88-vdW and 4.88 (7.8%) in RPBE. So rev-vdW-DF2 missed our pass mark (the same).", "Against 15 barriers of small molecules on Ru, Rh, Ir and NiAl, derived from measurements (three are those of functionals that match molecular beams, one of them RPBE), the mean absolute error was 0.41 eV (46% of the mean size) in rev-vdW-DF2, 0.50 (55%) in r²SCAN+rVV10, 0.35 (39%) in optB88-vdW and 0.16 (18%) in RPBE. On average rev-vdW-DF2 put the 7 from the gas 0.56 eV (77%) too low, the 5 splittings on the surface 0.29 eV (31%) too low and the 3 recombinations 0.28 eV (22%) too high. In rev-vdW-DF2, 29 differences between them of over 0.2 eV (0.87 on average) were 58% off, and 86% had the right sign. So rev-vdW-DF2 missed our pass mark (0.2 eV and 25%, with differences under 50% off and 85% right in sign). RPBE met it. Trends between faces are barely tested. No measured case had a halogen, a precursor or a large ligand, or was on Mo or a silicide.", "Against 9 binding energies of H, O and small molecules on Ru, Rh and Ir, derived from measurements, the mean absolute error was 0.33 eV (29% of the mean size) in rev-vdW-DF2, 0.49 (43%) in r²SCAN+rVV10, 0.33 (29%) in optB88-vdW and 0.29 (25%) in RPBE. In rev-vdW-DF2, all of them were too strong. RPBE's error is mostly that of NH₃ and two alkanes, which it binds too weakly or not at all. In rev-vdW-DF2, 7 differences between them of over 0.2 eV (0.61 on average) were 25% off, and 100% had the right sign. So rev-vdW-DF2 missed our pass mark (0.2 eV and 25%, with differences under 50% off and 85% right in sign). Trends between faces are barely tested. No measured case had a halogen, a precursor or a large ligand, or was on Mo or a compound."], "this_network": {"fragments": 52, "steps": {"with a saddle": 78}, "layers": 11}, "how_steps_are_given": "Each functional's list is the reaction energy and the barrier (electronic, in eV), and log10 of the rate constant per second at 200, 300 and 400 °C. All are for the bare face, and count from reactants that lie apart, so crowding changes them. A rate is the constant times each reactant's coverage, and a landing's is for one site at its dose's pressure. The bonds and the prefactor are rev-vdW-DF2's, and the prefactor goes with the electronic barrier at 300 °C. The lists of fastest steps rank only scissions, chosen transfers and desorption, and not additions or most other reverse steps, which may be faster.", "cycle": {"simulation": "rev-vdW-DF2's at 225 °C", "outcome": "unlimited growth, with solid C favoured", "its last cycle's balance for each Ni atom, to two figures, without traces but with side reactions, which an endless supply of gas can make huge": "Ni(CH2CHCH2)2(g) → Ni(s) + 3 C2H2(g) + 2 H2(g)", "doubt": "For its gases to leave at 225 °C, the model's crowding has to weaken their binding: C2H2's by at least 1.0 eV. On a real face they may stay, or react in another way.", "route": "One closed route along that cycle's net flows, for one unit of Ni. Others run beside it, so its net reaction needn't be the balance. On balance this route takes up no CH3CH(CH3)OH.", "net": {"reaction": "Ni(CH2CHCH2)2(g) → Ni(s) + 3 C2H2(g) + 2 H2(g)", "electronic energy, and free energy at 200, 300 and 400 °C with each gas at 1 bar, in eV": {"rev-vdW-DF2": [6.2, 2.86, 2.29, 1.71], "r²SCAN+rVV10": [6.66, 3.32, 2.75, 2.17], "optB88-vdW": [6.02, 2.68, 2.11, 1.53], "RPBE": [5.85, 2.51, 1.94, 1.36]}, "agreement": "The functionals agree on the sign at 300 °C, where they differ by up to 0.81 eV, or 36% of its mean size.", "by_other_methods": {"about": "Enthalpy at 298 K, partly from measurement. The gases and the solid's free atoms are in each method, in Gaussians, with rev-vdW-DF2's vibrations. The atoms condense by their elements' measured enthalpies of sublimation (CRC Handbook, 2000), and a compound forms from its elements in rev-vdW-DF2. It has no spin–orbit coupling, whose lowering of a heavy atom would put deposition further downhill. No rate or simulation uses it. Against the tabulated enthalpies of 12 reductions of gaseous halides and oxides by H₂, the mean absolute error was 0.46 eV (20% of the mean size) in ωB97M-V, 0.55 (23%) in ωB97M(2) and 0.35 (15%) in CCSD(T). So ωB97M-V missed our pass mark (0.5 eV and 15%). On the 26 reactions by which the slabs' methods were checked, the mean absolute error was 0.72 eV (21% of the mean size) in ωB97M-V, 0.85 (25%) in ωB97M(2) and 0.32 (9.4%) in CCSD(T). On the 3 that burn ligands, the mean absolute error was 1.68 eV (2.7% of the mean size) in ωB97M-V, 1.68 (2.7%) in ωB97M(2) and 0.32 (2.1%) in CCSD(T) (on the 1 that gave a value). No scored case had Rh or Ir. The double hybrid ωB97M(2) can break down on Ni and Co complexes: it gives 4.0 eV for Ni(CO)4 → Ni + 4 CO, over twice CCSD(T)'s 1.9. No scored case had Co.", "enthalpy_at_25_°C_eV": {"CCSD(T)": 5.37, "ωB97M-V": 4.76, "ωB97M(2)": 6.44}}}, "doses": [{"dose": "Ni(CH2CHCH2)2", "sum": "Ni(CH2CHCH2)2(g) → Ni(s) + 3 C2H2(g) + 2 H2(g)", "steps": [{"step": "Ni(CH2CHCH2)2(g) → Ni(CH2CHCH2)2*", "rev-vdW-DF2": [-2.07, 0.0, 3.8, 3.8, 3.8], "r²SCAN+rVV10": [-2.34, 0.0, 3.8, 3.8, 3.8], "optB88-vdW": [-1.94, 0.0, 3.8, 3.8, 3.8], "RPBE": [-0.03, 0.0, -0.3, -0.4, -0.4]}, {"step": "Ni(CH2CHCH2)2* → Ni(CH2CHCH2)(CH2CHCH)* + H*", "rev-vdW-DF2": [-0.48, 0.53, 8.9, 9.7, 10.3], "r²SCAN+rVV10": [-0.52, 0.54, 8.9, 9.7, 10.3], "optB88-vdW": [-0.47, 0.57, 8.6, 9.4, 10.0], "RPBE": [-0.61, 0.6, 8.2, 9.2, 9.8], "bonds_at_the_saddle": "C–H 1.74 Å", "log10_prefactor": 14.4}, {"step": "Ni(CH2CHCH2)(CH2CHCH)* → Ni(CH2CHCH2)* + CH2CHCH*", "rev-vdW-DF2": [0.31, 0.48, 7.5, 8.3, 8.9], "r²SCAN+rVV10": [0.43, 0.43, 8.3, 8.9, 9.4], "optB88-vdW": [0.3, 0.52, 7.1, 7.9, 8.6], "RPBE": [0.16, 0.76, 4.6, 5.9, 6.8], "bonds_at_the_saddle": "Ni–C 3.12 Å", "log10_prefactor": 12.5}, {"step": "Ni(CH2CHCH2)* → Ni* + CH2CHCH2*", "rev-vdW-DF2": [0.11, 0.42, 7.8, 8.5, 9.0], "r²SCAN+rVV10": [-0.05, 0.32, 8.9, 9.4, 9.8], "optB88-vdW": [0.26, 0.46, 7.4, 8.1, 8.7], "RPBE": [0.72, 0.9, 2.7, 4.3, 5.4], "bonds_at_the_saddle": "Ni–C 2.65 Å", "log10_prefactor": 12.2}, {"step": "CH2CHCH2* → CH2CHCH* + H*", "rev-vdW-DF2": [0.0, 0.55, 8.3, 9.1, 9.7], "r²SCAN+rVV10": [0.01, 0.59, 7.9, 8.8, 9.4], "optB88-vdW": [0.04, 0.6, 7.8, 8.7, 9.4], "RPBE": [0.07, 0.62, 7.5, 8.5, 9.2], "bonds_at_the_saddle": "C–H 1.75 Å", "log10_prefactor": 14.0}, {"step": "CH2CHCH* → CHCHCH* + H*", "times": "2", "rev-vdW-DF2": [-0.13, 0.45, 9.5, 10.1, 10.6], "r²SCAN+rVV10": [-0.06, 0.5, 8.9, 9.7, 10.3], "optB88-vdW": [-0.11, 0.49, 9.0, 9.8, 10.3], "RPBE": [-0.05, 0.51, 8.8, 9.6, 10.2], "bonds_at_the_saddle": "C–H 1.70 Å", "log10_prefactor": 14.1}, {"step": "CHCHCH* → C2H2* + CH*", "times": "2", "rev-vdW-DF2": [-0.28, 0.75, 5.2, 6.6, 7.6], "r²SCAN+rVV10": [-0.17, 0.81, 4.7, 6.1, 7.1], "optB88-vdW": [-0.23, 0.83, 4.5, 6.0, 7.0], "RPBE": [-0.25, 0.81, 4.7, 6.1, 7.2], "bonds_at_the_saddle": "C–C 1.98 Å", "log10_prefactor": 13.2}, {"step": "2 CH* → C2H2*", "rev-vdW-DF2": [-0.32, 0.75, 5.0, 6.5, 7.4], "r²SCAN+rVV10": [-0.52, 0.66, 6.0, 7.3, 8.1], "optB88-vdW": [-0.28, 0.78, 4.6, 6.1, 7.2], "RPBE": [-0.31, 0.78, 4.7, 6.2, 7.2], "bonds_at_the_saddle": "C–C 1.90 Å", "log10_prefactor": 13.0}, {"step": "C2H2* → C2H2(g)", "times": "3", "rev-vdW-DF2": [2.83, 2.83, -12.8, -7.6, -4.0], "r²SCAN+rVV10": [2.99, 2.99, -14.6, -9.1, -5.3], "optB88-vdW": [2.65, 2.65, -10.9, -6.1, -2.7], "RPBE": [1.99, 1.99, -3.9, -0.3, 2.2], "log10_prefactor": 17.2}, {"step": "2 H* → H2*, with no saddle by assumption", "times": "2", "note": "Many starts of H2* fell apart as they relaxed on the learned potential PET-MAD, so the simulation lets it split and rejoin with no saddle, beside any path that has one. DFT didn't test that.", "reaction_energy_eV": {"rev-vdW-DF2": 0.82, "r²SCAN+rVV10": 0.85, "optB88-vdW": 0.79, "RPBE": 0.76}}, {"step": "H2* → H2(g)", "times": "2", "rev-vdW-DF2": [0.26, 0.26, 11.8, 12.2, 12.4], "r²SCAN+rVV10": [0.35, 0.35, 10.9, 11.4, 11.7], "optB88-vdW": [0.2, 0.2, 12.5, 12.7, 12.9], "RPBE": [0.0, 0.0, 13.0, 13.1, 13.1], "log10_prefactor": 14.4}, {"step": "Ni* → Ni(s)", "reaction_energy_eV": {"rev-vdW-DF2": -1.17, "r²SCAN+rVV10": -1.26, "optB88-vdW": -1.11, "RPBE": -1.05}}]}]}, "competing_reactions": {"fastest_steps_of_each_reactant_and_ligand": {"Ni(CH2CHCH2)2*": [{"step": "Ni(CH2CHCH2)2* → Ni(CH2CHCH2)* + CH2CHCH2*", "note": "Its top is the highest of several saddles.", "rev-vdW-DF2": [-0.16, 0.36, 9.3, 10.0, 10.5], "r²SCAN+rVV10": [-0.11, 0.38, 9.1, 9.8, 10.3], "optB88-vdW": [-0.21, 0.27, 10.2, 10.7, 11.1], "RPBE": [-0.51, 0.33, 9.6, 10.3, 10.7], "bonds_at_the_saddle": "Ni–C 3.30 Å", "log10_prefactor": 13.1}, {"step": "Ni(CH2CHCH2)2* → Ni(CH2CHCH2)(CH2CHCH)* + H*", "values": "as above"}, {"step": "Ni(CH2CHCH2)2* + H* → Ni(CH2CHCH2)* + CH3CHCH2*", "note": "Its top is the highest of several saddles.", "rev-vdW-DF2": [0.09, 1.1, 1.6, 3.6, 5.1], "r²SCAN+rVV10": [0.2, 1.1, 1.6, 3.7, 5.2], "optB88-vdW": [-0.09, 1.1, 1.6, 3.7, 5.2], "RPBE": [-0.59, 1.1, 1.6, 3.7, 5.2], "bonds_at_the_saddle": "Ni–C 2.07 Å, C–H 1.51 Å", "log10_prefactor": 13.4}, {"step": "Ni(CH2CHCH2)2* → Ni(CH2CHCH2)2(g)", "rev-vdW-DF2": [2.07, 2.07, -4.6, -0.7, 2.0], "r²SCAN+rVV10": [2.34, 2.34, -7.5, -3.1, 0.0], "optB88-vdW": [1.94, 1.94, -3.2, 0.5, 3.0], "RPBE": [0.03, 0.03, 13.0, 13.1, 13.1], "log10_prefactor": 17.6}], "CH3CH(CH3)OH*": [{"step": "CH3CH(CH3)OH* → CH3CH(CH3)OH(g)", "rev-vdW-DF2": [0.72, 0.72, 9.5, 10.7, 11.5], "r²SCAN+rVV10": [0.9, 0.9, 7.6, 9.1, 10.1], "optB88-vdW": [0.81, 0.81, 8.6, 9.9, 10.8], "RPBE": [-0.09, 0.0, 13.0, 13.1, 13.1], "log10_prefactor": 17.0}, {"step": "CH3CH(CH3)OH* → CH3CH(CH3)O* + H*", "rev-vdW-DF2": [-0.68, 0.85, 5.9, 7.2, 8.1], "r²SCAN+rVV10": [-0.93, 0.76, 6.9, 8.0, 8.8], "optB88-vdW": [-0.66, 0.89, 5.5, 6.8, 7.8], "RPBE": [-0.32, 1.07, 3.6, 5.3, 6.5], "bonds_at_the_saddle": "O–H 1.26 Å", "log10_prefactor": 14.7}, {"step": "CH3CH(CH3)OH* → CH3C(CH3)OH* + H*", "rev-vdW-DF2": [0.13, 0.91, 5.2, 6.6, 7.6], "r²SCAN+rVV10": [0.15, 1.09, 3.4, 5.1, 6.3], "optB88-vdW": [0.2, 0.99, 4.4, 5.9, 7.0], "RPBE": [0.59, 1.13, 2.9, 4.7, 6.0], "bonds_at_the_saddle": "C–H 1.73 Å", "log10_prefactor": 14.6}], "CH2CHCH2*": [{"step": "CH2CHCH2* → CH2CHCH* + H*", "values": "as above"}]}, "the_precursor_alone": {"about": "One dose and purge of the precursor on the clean face at 400 °C, in rev-vdW-DF2's simulation.", "gases_given_off_less_taken_up_per_nm2": {"C2H2(g)": 24, "H2(g)": 24, "Ni(CH2CHCH2)2(g)": -9.5}, "left_on_each_nm2": {"C2*": 4.7, "C*": 0.093}, "one_of_its_routes": "Ni(CH2CHCH2)2(g) → Ni(s) + 3 C2H2(g) + 2 H2(g)", "steps": [{"step": "Ni(CH2CHCH2)2(g) → Ni(CH2CHCH2)2*", "values": "as above"}, {"step": "Ni(CH2CHCH2)2* → Ni(CH2CHCH2)(CH2CHCH)* + H*", "values": "as above"}, {"step": "Ni(CH2CHCH2)(CH2CHCH)* → Ni(CH2CHCH2)* + CH2CHCH*", "values": "as above"}, {"step": "Ni(CH2CHCH2)* → Ni* + CH2CHCH2*", "values": "as above"}, {"step": "CH2CHCH2* → CH2CHCH* + H*", "values": "as above"}, {"step": "CH2CHCH* → CHCHCH* + H*", "times": "2", "values": "as above"}, {"step": "CHCHCH* → C2H2* + CH*", "times": "2", "values": "as above"}, {"step": "2 CH* → C2H2*", "values": "as above"}, {"step": "C2H2* → C2H2(g)", "times": "3", "values": "as above"}, {"step": "2 H* → H2*, with no saddle by assumption", "times": "2", "values": "as above"}, {"step": "H2* → H2(g)", "times": "2", "values": "as above"}, {"step": "Ni* → Ni(s)", "values": "as above"}]}, "by_thermodynamics": {"about": "Each reactant's most favourable overall reaction by itself or with the film, whatever its rate, among the calculated solids and this network's gases, by rev-vdW-DF2's free energy at 300 °C.", "Ni(CH2CHCH2)2": {"reaction": "Ni(CH2CHCH2)2(g) → Ni(s) + 7/2 C(s) + 5/2 CH4(g)", "electronic energy, and free energy at 200, 300 and 400 °C with each gas at 1 bar, in eV": {"rev-vdW-DF2": [-3.86, -4.63, -4.77, -4.91], "r²SCAN+rVV10": [-4.01, -4.77, -4.92, -5.06], "optB88-vdW": [-3.89, -4.66, -4.8, -4.94], "RPBE": [-3.27, -4.04, -4.18, -4.32]}, "agreement": "The functionals agree on the sign at 300 °C, where they differ by up to 0.74 eV, or 16% of its mean size."}, "CH3CH(CH3)OH": {"reaction": "CH3CH(CH3)OH(g) → 1/2 C(s) + 1/2 CO2(g) + 2 CH4(g)", "electronic energy, and free energy at 200, 300 and 400 °C with each gas at 1 bar, in eV": {"rev-vdW-DF2": [-0.65, -1.7, -1.89, -2.07], "r²SCAN+rVV10": [-0.63, -1.68, -1.87, -2.05], "optB88-vdW": [-0.7, -1.75, -1.94, -2.12], "RPBE": [-0.94, -1.99, -2.18, -2.36]}, "agreement": "The functionals agree on the sign at 300 °C, where they differ by up to 0.31 eV, or 16% of its mean size."}}, "decomposition_in_the_gas": {"method": "Single points in Gaussian bases in our DFT code, on PBE0-D3(BJ) structures, for the single steps that a search with the learned potential OrbMol-v2 found likeliest. Saddles have transition-state theory's rates, and bonds that break without one a ceiling, from rejoining at every collision. The rates are for 10 Pa of the vapour in 100 Pa of N2, and are forward ones alone, so less is lost where the products rejoin. Surfaces, chains and routes of several steps aren't counted, and can be far faster. Against 5 measured rates of silanes' and aluminium alkyls' eliminations at high pressure, the rates were off by a mean factor of 18.1 in ωB97M-V, 19.8 in PBE0-D3(BJ) and 86.0 in r²SCAN-D4. As free-energy barriers, in ωB97M-V, 8 differences between them of over 0.2 eV (0.68 on average) were 29% off, and 100% had the right sign. So ωB97M-V missed our pass mark (tenfold, with differences under 50% off and 85% right in sign). No transition metal's rate was checked, nor the slowing at low pressure. These rates aren't in the simulation.", "Ni(CH2CHCH2)2": {"fastest_at_400_°C": "Ni(CH2CHCH2)2 → Ni + CH2CHCH2CH2CHCH2", "doubts": ["Some of these results are doubtful; see the notes after them."], "log10 of a ceiling on the calculated channels' forward rate per second at 200, 300 and 400 °C": {"ωB97M-V": [-9.1, -4.5, -1.2], "PBE0-D3(BJ)": [-11.0, -6.0, -2.5], "r²SCAN-D4": [-18.6, -11.8, -7.0], "ωB97M(2)": [-25.7, -17.7, -12.1], "CCSD(T)": [-18.4, -12.1, -7.7]}, "notes_on_the_results": {"doubts": ["The fastest channel, Ni(CH2CHCH2)2 → Ni + CH2CHCH2CH2CHCH2, needs a change of spin, so its real rate may be lower by many powers of ten.", "ωB97M-V's energy of Ni(CH2CHCH2)2 → Ni + CH2CHCH2CH2CHCH2 is 84 kJ/mol below CCSD(T)'s 334 (both electronic), so the main value is unsure.", "The energy of Ni(CH2CHCH2)2 → Ni + CH2CHCH2CH2CHCH2 by ωB97M(2) lies 66 kJ/mol outside the other functionals' 250 to 357 (all electronic). Either side may be wrong."]}}, "CH3CH(CH3)OH": {"fastest_at_400_°C": "CH3CH(CH3)OH → CH3CHCH2 + H2O", "log10 of the calculated channels' forward rate per second at 200, 300 and 400 °C": {"ωB97M-V": [-16.1, -10.9, -7.3], "PBE0-D3(BJ)": [-15.7, -10.5, -6.9], "r²SCAN-D4": [-14.0, -9.2, -5.6], "ωB97M(2)": [-16.6, -11.3, -7.6], "CCSD(T)": [-16.9, -11.6, -7.8]}}}}, "simulated_growth": {"about": "Simulated every 25 °C. Growth is the metal's atoms a nm² in the last cycle, and counts from 0.15. It's unlimited, as in chemical vapour deposition, if it's over 30 or if a dose of the precursor by itself still deposits over a quarter as much after 200 to 1,900 s of it, on the shared steps, which lack any traps or routes that this cycle's add. That deposit may then still be changing, by tenfold or more. What one reactant deposits otherwise is named at about that share, and etching is a net loss of the metal. Such rates assume an endless supply of gas. Self-limited growth needn't be saturated, since the cycle may clear the residues that stop a reactant by itself. A window is where growth is self-limited, the metal's share of the deposit is within 9 at.% of the film's, the precursor doesn't go on depositing with its residues, and no foreign solid is named. One is named only if it's favoured at the end of every dose (in unlimited growth, of the precursor's), among the elements and the incomplete set of compounds, nearly all binary, that were calculated. The face also has to hold over one atom a nm² of each of its foreign elements, even if only in whole ligands, so a solid may be favoured within a window too. Of several, the one that gains most for each of its atoms is named, though another may be more stable. All four functionals put every checked deposition from a halide, a carbonyl or RuO4 too far uphill, by about half of its enthalpy's mean size, so a lack of growth, or etching, may be false even where they agree.", "doubt": "With no Hubbard U, rev-vdW-DF2 forms NiO from its elements with a static energy of -1.50 eV, 40% less in size than r²SCAN+rVV10's -2.51, so it may miss an oxide. The precursor's carbon has no sink in the model's main runs, so any that stays shuts the face, and limits the growth by assumption. A lack of deposition by the precursor alone, or a window's upper end, is therefore no sign that it's stable. In the other limit, if its carbon can also become graphite with no barrier, which may be too easy, the precursor alone first goes on depositing at 150 °C in rev-vdW-DF2. Only bare C atoms and chains become graphite, so any other fragments can jam the face, and delay that by over 100 K.", "rev-vdW-DF2": {"outcomes": {"50 to 200 °C": "no growth of Ni, with solid C favoured", "225 to 400 °C": "unlimited growth, with solid C favoured", "425 to 475 °C": "unlimited growth, with solid C favoured; the precursor by itself deposits more if its residues can form Ni3C (which is unstable to its elements at 300 °C, and so stands for an impure film)", "500 to 650 °C": "unlimited growth, with solid C favoured"}, "°C": [100, 150, 200, 250, 300, 350, 400], "Ni in a cycle": [0, 0.017, 0.085, 0.33, 0.83, 3.0, 7.0], "Ni from the precursor alone, with no sink for its carbon": [0, 0.011, 0.11, 0.49, 1.3, 3.2, 7.0], "Ni from the precursor alone, if its residues can form solids, and its carbon graphite, with no barrier": [0, 0.76, 9.8, 160, 1800, 14000, 76000], "C left in broken ligands by its first dose": [10, 11, 9.6, 9.5, 9.5, 9.5, 9.5], "at_200_°C_where_the_cycles_give_no_growth": {"left_on_each_nm2": {"CHC*": 4.0, "C2*": 0.61, "C2H2*": 0.14}, "most_limiting_step": "C2H2* → C2H2(g), in the dose and purge of Ni(CH2CHCH2)2. Its barrier on the bare face is 2.83 eV. Made ten times faster both ways, it raises the growth a few cycles later from 0.085 to 0.36, the most of 10 tried that pile up no residue. Over the last 20 of 200 more cycles the mean growth is 0.36 with that haste, and 0.085 without."}}, "r²SCAN+rVV10": {"outcomes": {"50 to 300 °C": "no growth of Ni, with solid C favoured", "325 to 650 °C": "unlimited growth, with solid C favoured"}, "°C": [100, 150, 200, 250, 300, 350, 400], "Ni in a cycle": [0, 0, 0.0063, 0.023, 0.12, 1.1, 2.2], "Ni from the precursor alone, with no sink for its carbon": [0, 0, 0.0081, 0.043, 0.26, 1.2, 2.2], "Ni from the precursor alone, if its residues can form solids, and its carbon graphite, with no barrier": [0, 0.62, 8.5, 140, 1700, 13000, 74000], "C left in broken ligands by its first dose": [10, 11, 9.7, 9.5, 9.5, 9.5, 9.5], "at_300_°C_where_the_cycles_give_no_growth": {"left_on_each_nm2": {"C2*": 4.5, "CHC*": 0.25}, "most_limiting_step": "C2H2* → C2H2(g), in the dose and purge of Ni(CH2CHCH2)2. Its barrier on the bare face is 2.99 eV. Made ten times faster both ways, it raises the growth a few cycles later from 0.12 to 2.6, the most of 10 tried that pile up no residue. Over the last 20 of 200 more cycles the mean growth is 2.6 with that haste, and 0.12 without."}}, "optB88-vdW": {"outcomes": {"50 to 175 °C": "no growth of Ni, with solid C favoured", "200 to 650 °C": "unlimited growth, with solid C favoured"}, "°C": [100, 150, 200, 250, 300, 350, 400], "Ni in a cycle": [0.0084, 0.052, 0.17, 1.1, 12, 46, 75], "Ni from the precursor alone, with no sink for its carbon": [0, 0.051, 0.25, 2.0, 14, 46, 75], "Ni from the precursor alone, if its residues can form solids, and its carbon graphite, with no barrier": [0.0069, 0.29, 5.3, 67, 790, 6300, 36000], "C left in broken ligands by its first dose": [13, 11, 9.5, 9.5, 9.5, 9.5, 9.5], "at_175_°C_where_the_cycles_give_no_growth": {"left_on_each_nm2": {"CHC*": 4.2, "C2*": 0.32, "C2H2*": 0.24}, "most_limiting_step": "Ni(CH2CHCH2)2* → Ni(CH2CHCH2)(CH2CHCH)* + H*, in the dose and purge of Ni(CH2CHCH2)2. Its barrier on the bare face is 0.57 eV. Made ten times faster both ways, it raises the growth a few cycles later from 0.085 to 0.38, the most of 10 tried that pile up no residue. Over the last 20 of 200 more cycles the mean growth is 0.38 with that haste, and 0.085 without."}}, "RPBE": {"outcomes": {"50 to 100 °C": "no growth of Ni", "125 to 650 °C": "no growth of Ni, with solid C favoured"}, "°C": [100, 150, 200, 250, 300, 350, 400], "Ni in a cycle": [0, 0, 0, 0, 0.0069, 0.012, 0.02], "Ni from the precursor alone, with no sink for its carbon": [0, 0, 0, 0, 0.0069, 0.012, 0.02], "Ni from the precursor alone, if its residues can form solids, and its carbon graphite, with no barrier": [0, 0, 0.0061, 0.011, 0.019, 0.031, 0.047], "C left in broken ligands by its first dose": [0.0079, 0.019, 0.036, 0.067, 0.11, 0.18, 0.27], "at_400_°C_where_the_cycles_give_no_growth": {"left_on_each_nm2": {"C2*": 2.6, "C*": 0.074}, "most_limiting_step": "Ni(CH2CHCH2)2* → Ni(CH2CHCH2)* + CH2CHCH2*, in the dose and purge of Ni(CH2CHCH2)2. Its barrier on the bare face is 0.33 eV. Made ten times faster both ways, it raises the growth a few cycles later from 0.02 to 0.17, the most of 10 tried that pile up no residue. Over the last 20 of 200 more cycles the mean growth is 0.17 with that haste, and 0.02 without."}}, "rev-vdW-DF2, if every adsorbate crowds every other": {"50 to 175 °C": "no growth of Ni, with solid C favoured", "200 to 650 °C": "unlimited growth, with solid C favoured"}}, "one_simulated_cycle": {"about": "Cycle 11 of rev-vdW-DF2's simulation at 225 °C, on each nm². Only the largest amounts are given.", "doses": [{"dose": "Ni(CH2CHCH2)2", "gases_given_off_less_taken_up": {"C2H2(g)": 0.57, "Ni(CH2CHCH2)2(g)": -0.19, "H2(g)": 0.18}, "left_after_its_purge": {"CHC*": 3.7, "C2*": 0.91, "C2H2*": 0.1}}, {"dose": "CH3CH(CH3)OH", "gases_given_off_less_taken_up": {"H2(g)": 0.2}, "left_after_its_purge": {"CHC*": 3.4, "C2*": 1.3, "C2H2*": 0.063}}]}, "simulated_window_up_to_400_°C": {"rev-vdW-DF2": "none", "r²SCAN+rVV10": "none", "optB88-vdW": "none", "RPBE": "none", "agreement": "No functional has one.", "rev-vdW-DF2, if every adsorbate crowds every other": "none"}}